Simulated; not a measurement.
{"formula": "Ca4Rh", "space_group": "Cmce", "property": "plasma frequency and Fermi velocity", "method": {"name": "r²SCAN+rVV10", "program": "The DFT code and BoltzTraP2 26.3.1", "known_error": "In our tests on 28 metals, its plasma frequencies missed the measured ones by 13% in the median and were mostly too high, most of all in the magnets Fe and FeSn, at 1.7 and 2.6 times the measured."}, "notes": ["BoltzTraP2 interpolated the bands from 754 irreducible k-points. The sums over the Fermi surface are at 300 K, without spin–orbit coupling. The plasma frequency is Drude's, unscreened. All electrons are taken to have one mean free path λ, which isn't calculated. Correlations that make electrons heavier are left out."], "values": {"plasma_frequency_eV": 3.15, "rms_fermi_velocity_1e5_m_per_s": 4.7, "resistivity_times_mean_free_path_1e-16_ohm_m2": 24.2, "lowest_plasma_frequency_eV": 3.03, "highest_plasma_frequency_eV": 3.24, "resistivity_times_mean_free_path_along_best_axis_1e-16_ohm_m2": 23.2, "resistivity_times_mean_free_path_along_worst_axis_1e-16_ohm_m2": 26.2}, "structure": {"cell": {"a": 7.911, "b": 13.605, "c": 6.525}, "sites": [["Ca", "8e", 0.25, 0.0803, 0.25], ["Ca", "8f", 0, 0.1639, 0.7625], ["Rh", "4a", 0, 0, 0]], "relaxed_in": "r²SCAN+rVV10", "starting_structure": "a calculated one from the Alexandria database"}, "ground_state": {"method": "r²SCAN+rVV10", "program": "dft", "energy_above_hull_meV_per_atom": 37, "magnetic_order": "none"}, "notes_on_the_results": {"notes": ["The plasma frequency is 3.24 eV along b, 3.19 along c and 3.03 along a, with a root mean square of 3.15. On their own k-mesh, these sums have 0.61 states per eV and atom at the Fermi level.", "The resistivity times λ is 23.2 × 10⁻¹⁶ Ω m² along c, 23.4 along b and 26.2 along a, with a harmonic mean of 24.2."]}, "run_times": {"this_property": ["r²SCAN+rVV10 single point with band energies, 7 runs (10 atoms, 120 k-points): from 9 s (bands at 47 k-points) to 26 s (bands at 754 k-points) on 16 vCPUs (AMD EPYC), summing to 2.0 min.", "BoltzTraP2, band interpolation and Boltzmann transport, 4 runs (10 atoms, 6 bands): from 3 s (47 irreducible k-points) to 5 s (754 irreducible k-points) on 4 vCPUs (Intel Xeon), summing to 14 s.", "Together these used 33 vCPU-minutes."]}}